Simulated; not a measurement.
{"formula": "MnAlB", "space_group": "C2/m", "property": "relaxed structure and formation energy", "method": {"name": "r²SCAN", "program": "dft", "known_error": "On magnetic metals in our tests, it missed measured formation enthalpies by 0.08 eV per atom and volumes by 2% on average. Its competing phases and elements may have used any of our builds. Put on one zero, their energies agreed within 0.13 meV per atom in nine of ten, but about one magnetic run in fifty ended in another state."}, "notes": ["A learned potential took the relaxation's first steps, and DFT finished it. No distortion of lower symmetry was looked for, except any that an order of spins or orbitals brings, so the crystal may be unstable against one.", "The hull is built from a list of measured and predicted phases of these elements, in the same method. Most of those were relaxed by a learned potential and then loosely by DFT, which in a few left the potential's cell as it was.", "In our tests the cohesive energies of 22 transition metals missed by 0.4 eV per atom on average, and a compound carries its elements' errors in proportion.", "Our list of phases has no other structure of this formula, so none was compared."], "caution": "Some of these results are doubtful; see the notes after them.", "structure": {"cell": {"a": 7.552, "b": 2.95, "c": 5.612, "beta": 91.37}, "sites": [["Mn", "4i", 0.1464, 0, 0.1452], ["Al", "4i", 0.1428, 0, 0.6252], ["B", "4i", 0.4237, 0, 0.107]], "relaxed_in": "r²SCAN", "before_relaxation": {"source": "a calculated one from the Alexandria database", "space_group": "C2/m", "cell": {"a": 7.582, "b": 2.935, "c": 5.645, "beta": 91.37}, "sites": [["Mn", "4i", 0.1463, 0, 0.1463], ["Al", "4i", 0.1423, 0, 0.6237], ["B", "4i", 0.4245, 0, 0.1075]]}}, "values": {"formation_energy_eV_per_atom": -0.19, "energy_above_hull_meV_per_atom": 143, "cohesive_energy_eV_per_atom": 4.53, "band_gap_eV": 0.0, "states_at_fermi_level_per_eV_per_atom": 0.05, "unenhanced_sommerfeld_coefficient_mJ_per_K2_per_mol_of_atoms": 0.11, "density_g_per_cm3": 4.93, "volume_Å3_per_atom": 10.42, "magnetic_order": "antiferromagnetic", "kind_of_order_is_decided_in_this_method": true, "net_moment_μB_per_formula_unit": 0.0, "dimensions_of_bonding": 3, "is_polar": false, "nearest_neighbours_Å": {"B–B": 1.68, "Mn–B": 2.1, "Al–B": 2.17}, "neighbours": {"Mn": "5 B (2 at 2.10, 1 at 2.11 and 2 at 2.24 Å), 5 Al at 2.50 to 2.92 Å and 5 Mn (1 at 2.71, 2 at 2.72 and 2 at 2.95 Å)", "Al": "2 B at 2.17 Å (85° apart), 4 Mn (2 at 2.50, 1 at 2.56 and 1 at 2.69 Å) and 3 Al (1 at 2.55 and 2 at 2.62 Å)", "B": "1 B at 1.68 Å, 5 Mn (2 at 2.10, 1 at 2.11 and 2 at 2.24 Å) and 2 Al at 2.17 Å"}, "lowest_mixture_of_other_formulas": [{"formula": "Mn3AlB4", "space_group": "Pmmm", "share_of_atoms": 0.571, "formation_energy_eV_per_atom": -0.385, "structure_is_by_analogy": true}, {"formula": "Mn3Al10", "space_group": "P6_3/mmc", "share_of_atoms": 0.309, "formation_energy_eV_per_atom": -0.214, "structure_is_from": "the Materials Project"}, {"formula": "Mn2AlB2", "space_group": "Cmmm", "share_of_atoms": 0.119, "formation_energy_eV_per_atom": -0.398, "structure_is_from": "the Materials Project"}], "energy_above_that_mixture_meV_per_atom": 143}, "notes_on_the_results": {"notes": ["The states at the Fermi level are averaged over about 0.1 eV. Its bands overlap so little that this average may be what gives it most of them, so they and the Sommerfeld coefficient are only rough.", "The formation energy is relative to antiferromagnetic δ-Mn (lower in r²SCAN than its usual form), fcc Al and α-rhombohedral B.", "DFT often gives a metal weak moments that the real one lacks, so this one's may not be real.", "In its magnetic order, a distortion strains the crystal by up to 0.2%, which is averaged out in the structure that is given.", "It has no gap, as the valence and conduction bands overlap, by at least 0.03 eV."]}, "run_times": {"relaxation_and_ground_state": ["The learned potential PET-OMat, first guess at the structure, which DFT may not use (6 atoms): 8 s on 4 vCPUs (Intel Xeon).", "r²SCAN single point, 3 runs (6 atoms): from 4 s (600 k-points) to 18 s (1,800 k-points) on 4 vCPUs, summing to 27 s.", "r²SCAN single point (6 atoms, 640 k-points): 3 s on one H100 GPU.", "r²SCAN single point (12 atoms, 900 k-points, spin-polarised): 20 s on 16 vCPUs (AMD EPYC).", "r²SCAN relaxation (6 atoms, 288 k-points, 7 steps): 6 s on 4 vCPUs (AMD EPYC 9R05).", "r²SCAN relaxation (12 atoms, 378 k-points, spin-polarised, 7 steps): 5 s on one H100 GPU.", "r²SCAN single point, 21 runs: from 3 s (6 atoms, 225 k-points, light settings) to 27 s (6 atoms, 1,344 k-points, spin-polarised) on 4 vCPUs, summing to 3.8 min.", "r²SCAN single point, 5 runs (12 atoms, spin-polarised, light settings): from 5 s (225 k-points) to 8 s (240 k-points) on 16 vCPUs, summing to 33 s.", "r²SCAN relaxation, 3 runs (spin-polarised): from 28 s (6 atoms, 576 k-points, 4 steps) to 57 s (6 atoms, 540 k-points, 11 steps) on 4 vCPUs (Intel Xeon), summing to 2.1 min.", "r²SCAN single point with band energies (12 atoms, 900 k-points, bands at 914 k-points, spin-polarised): 5 s on one H100 GPU.", "r²SCAN single point with band energies (12 atoms, 900 k-points, bands at 22 k-points, spin-polarised): 26 s on 16 vCPUs (AMD EPYC).", "Together these used 47 vCPU-minutes and 12 s of an H100."]}}